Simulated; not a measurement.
{"series": "on several surfaces: first AlCl₃ monomer binds at X–H and loses Cl as HCl; then the grafted group loses Cl as HCl to another X–H; and in this step the grafted group loses Cl as HCl to another X–H", "what_changes": "the surface", "about": "These values are gathered from the members' own records, and the series may have further members that aren't given here. A pair of members is compared in the methods that have both. The methods disagree on it if two put it in opposite orders, each by more than any stated margin, and it's otherwise too close to tell if one is within that margin. Signs are counted likewise. A percentage is null where the mean size is within the margin. Agreement between methods doesn't show that they're right.", "quantities": [{"quantity": "the largest rise on the whole way from the reactants to the products, any desorption included, in eV", "methods_and_checks": [{"for": ["amorphous SiO₂ with 4.1 OH per nm²"], "about": "Plane-wave PAW DFT on slabs in the DFT code, with no zero-point terms. A learned potential proposed the structures, r²SCAN+rVV10 converged them, and any other method is a single point on those. This sort of step missed our check against measurements. Against 4 measured apparent activation energies, of silanes with silica's OH and of water with Al–CH₃, with zero-point terms added, r²SCAN+rVV10 was off by 0.27 eV on average (31% of their mean size), and too low in 2. On the same structures the error was 0.26 eV (30%) in HSE06-D3(BJ), 0.28 eV (33%) in rev-vdW-DF2, 0.48 eV (56%) in RPBE. Of 5 differences over 0.3 eV between those cases, r²SCAN+rVV10 had the right sign in 3, and was off by 0.45 eV (55%) on average. One reference was measured in supercritical CO₂, and one is our slope through two measured rates. No barrier of a metal precursor, or on a nitride, was checked. As a rough test of energies, one molecule's ligand exchanges in r²SCAN+rVV10 released this share of a whole cycle's measured heat, which includes the film's condensation: 72% for Al₂O₃. RPBE has no dispersion term, so can put a state that dispersion binds, as it does a large adsorbed molecule, far too high. The methods' agreement is therefore also counted without it. A value “on a cluster” is a hybrid's on the slab, corrected to the named method on a cluster that is cut from it, and so isn't independent of that hybrid's."}, {"for": ["hydroxylated α-Al₂O₃(0001), with 15.3 bridging OH per nm²"], "about": "Plane-wave PAW DFT on slabs in the DFT code, with no zero-point terms. A learned potential proposed the structures, r²SCAN+rVV10 converged them, and any other method is a single point on those. This sort of step missed our check against measurements. Against 4 measured apparent activation energies, of silanes with silica's OH and of water with Al–CH₃, with zero-point terms added, r²SCAN+rVV10 was off by 0.27 eV on average (31% of their mean size), and too low in 2. On the same structures the error was 0.26 eV (30%) in HSE06-D3(BJ), 0.28 eV (33%) in rev-vdW-DF2, 0.48 eV (56%) in RPBE. Of 5 differences over 0.3 eV between those cases, r²SCAN+rVV10 had the right sign in 3, and was off by 0.45 eV (55%) on average. One reference was measured in supercritical CO₂, and one is our slope through two measured rates. No barrier of a metal precursor, or on a nitride, was checked. As a rough test of energies, one molecule's ligand exchanges in r²SCAN+rVV10 released this share of a whole cycle's measured heat, which includes the film's condensation: 72% for Al₂O₃. RPBE has no dispersion term, so can put a state that dispersion binds, as it does a large adsorbed molecule, far too high. The methods' agreement is therefore also counted without it."}], "members": [{"member": "amorphous SiO₂ with 4.1 OH per nm²", "note": "Its first exchange was kept to paired silanols, and so may be at another site than that exchange's own record has. It lies at whichever site of one amorphous patch its own search chose, so a difference from another member can be that of their sites.", "r²SCAN+rVV10": 1.5, "CCSD(T) on a cluster": 1.43, "HSE06-D3(BJ)": 1.47, "rev-vdW-DF2": 1.36, "RPBE": 1.18, "ωB97M-V": 1.44}, {"member": "hydroxylated α-Al₂O₃(0001), with 15.3 bridging OH per nm²", "r²SCAN+rVV10": 2.16, "HSE06-D3(BJ)": 2.08, "rev-vdW-DF2": 2.0, "RPBE": 1.66, "ωB97M-V": 2.11}], "agreement": {"margin": 0.03, "all methods but CCSD(T) on a cluster and RPBE": {"on_each_member's_sign": {"agree": 2, "disagree": 0}, "on_each_pair's_order": {"agree": 1, "disagree": 0}}, "all methods": {"on_each_member's_sign": {"agree": 2, "disagree": 0}, "on_each_pair's_order": {"agree": 1, "disagree": 0}}, "HSE06-D3(BJ) against r²SCAN+rVV10": {"on_each_member's_sign": {"agree": 2, "disagree": 0}, "on_each_pair's_order": {"agree": 1, "disagree": 0}, "mean_difference": -0.055, "mean_absolute_difference_as_percent_of_the_mean_size": 3.0, "mean_absolute_difference_in_changes_between_members_as_percent_of_their_mean_size": 7.6}, "rev-vdW-DF2 against r²SCAN+rVV10": {"on_each_member's_sign": {"agree": 2, "disagree": 0}, "on_each_pair's_order": {"agree": 1, "disagree": 0}, "mean_difference": -0.15, "mean_absolute_difference_as_percent_of_the_mean_size": 8.2, "mean_absolute_difference_in_changes_between_members_as_percent_of_their_mean_size": 3.0}, "ωB97M-V against r²SCAN+rVV10": {"on_each_member's_sign": {"agree": 2, "disagree": 0}, "on_each_pair's_order": {"agree": 1, "disagree": 0}, "mean_difference": -0.055, "mean_absolute_difference_as_percent_of_the_mean_size": 3.0, "mean_absolute_difference_in_changes_between_members_as_percent_of_their_mean_size": 1.5}, "RPBE against r²SCAN+rVV10": {"on_each_member's_sign": {"agree": 2, "disagree": 0}, "on_each_pair's_order": {"agree": 1, "disagree": 0}, "mean_difference": -0.41, "mean_absolute_difference_as_percent_of_the_mean_size": 22.4, "mean_absolute_difference_in_changes_between_members_as_percent_of_their_mean_size": 27.3}}}, {"quantity": "the reaction energy, in eV", "methods_and_checks": [{"for": ["amorphous SiO₂ with 4.1 OH per nm²"], "about": "Plane-wave PAW DFT on slabs in the DFT code, with no zero-point terms. A learned potential proposed the structures, r²SCAN+rVV10 converged them, and any other method is a single point on those. This sort of step missed our check against measurements. Against 4 measured apparent activation energies, of silanes with silica's OH and of water with Al–CH₃, with zero-point terms added, r²SCAN+rVV10 was off by 0.27 eV on average (31% of their mean size), and too low in 2. On the same structures the error was 0.26 eV (30%) in HSE06-D3(BJ), 0.28 eV (33%) in rev-vdW-DF2, 0.48 eV (56%) in RPBE. Of 5 differences over 0.3 eV between those cases, r²SCAN+rVV10 had the right sign in 3, and was off by 0.45 eV (55%) on average. One reference was measured in supercritical CO₂, and one is our slope through two measured rates. No barrier of a metal precursor, or on a nitride, was checked. As a rough test of energies, one molecule's ligand exchanges in r²SCAN+rVV10 released this share of a whole cycle's measured heat, which includes the film's condensation: 72% for Al₂O₃. RPBE has no dispersion term, so can put a state that dispersion binds, as it does a large adsorbed molecule, far too high. The methods' agreement is therefore also counted without it. A value “on a cluster” is a hybrid's on the slab, corrected to the named method on a cluster that is cut from it, and so isn't independent of that hybrid's."}, {"for": ["hydroxylated α-Al₂O₃(0001), with 15.3 bridging OH per nm²"], "about": "Plane-wave PAW DFT on slabs in the DFT code, with no zero-point terms. A learned potential proposed the structures, r²SCAN+rVV10 converged them, and any other method is a single point on those. This sort of step missed our check against measurements. Against 4 measured apparent activation energies, of silanes with silica's OH and of water with Al–CH₃, with zero-point terms added, r²SCAN+rVV10 was off by 0.27 eV on average (31% of their mean size), and too low in 2. On the same structures the error was 0.26 eV (30%) in HSE06-D3(BJ), 0.28 eV (33%) in rev-vdW-DF2, 0.48 eV (56%) in RPBE. Of 5 differences over 0.3 eV between those cases, r²SCAN+rVV10 had the right sign in 3, and was off by 0.45 eV (55%) on average. One reference was measured in supercritical CO₂, and one is our slope through two measured rates. No barrier of a metal precursor, or on a nitride, was checked. As a rough test of energies, one molecule's ligand exchanges in r²SCAN+rVV10 released this share of a whole cycle's measured heat, which includes the film's condensation: 72% for Al₂O₃. RPBE has no dispersion term, so can put a state that dispersion binds, as it does a large adsorbed molecule, far too high. The methods' agreement is therefore also counted without it."}], "members": [{"member": "amorphous SiO₂ with 4.1 OH per nm²", "note": "Its first exchange was kept to paired silanols, and so may be at another site than that exchange's own record has. It lies at whichever site of one amorphous patch its own search chose, so a difference from another member can be that of their sites.", "r²SCAN+rVV10": 1.41, "HSE06-D3(BJ)": 1.39, "rev-vdW-DF2": 1.27, "RPBE": 1.09, "ωB97M-V": 1.36}, {"member": "hydroxylated α-Al₂O₃(0001), with 15.3 bridging OH per nm²", "r²SCAN+rVV10": 2.16, "HSE06-D3(BJ)": 2.08, "rev-vdW-DF2": 2.0, "RPBE": 1.66, "ωB97M-V": 2.11}], "agreement": {"margin": 0.03, "all methods but RPBE": {"on_each_member's_sign": {"agree": 2, "disagree": 0}, "on_each_pair's_order": {"agree": 1, "disagree": 0}}, "all methods": {"on_each_member's_sign": {"agree": 2, "disagree": 0}, "on_each_pair's_order": {"agree": 1, "disagree": 0}}, "HSE06-D3(BJ) against r²SCAN+rVV10": {"on_each_member's_sign": {"agree": 2, "disagree": 0}, "on_each_pair's_order": {"agree": 1, "disagree": 0}, "mean_difference": -0.05, "mean_absolute_difference_as_percent_of_the_mean_size": 2.8, "mean_absolute_difference_in_changes_between_members_as_percent_of_their_mean_size": 8.0}, "rev-vdW-DF2 against r²SCAN+rVV10": {"on_each_member's_sign": {"agree": 2, "disagree": 0}, "on_each_pair's_order": {"agree": 1, "disagree": 0}, "mean_difference": -0.15, "mean_absolute_difference_as_percent_of_the_mean_size": 8.4, "mean_absolute_difference_in_changes_between_members_as_percent_of_their_mean_size": 2.7}, "ωB97M-V against r²SCAN+rVV10": {"on_each_member's_sign": {"agree": 2, "disagree": 0}, "on_each_pair's_order": {"agree": 1, "disagree": 0}, "mean_difference": -0.05, "mean_absolute_difference_as_percent_of_the_mean_size": 2.8, "mean_absolute_difference_in_changes_between_members_as_percent_of_their_mean_size": 0.0}, "RPBE against r²SCAN+rVV10": {"on_each_member's_sign": {"agree": 2, "disagree": 0}, "on_each_pair's_order": {"agree": 1, "disagree": 0}, "mean_difference": -0.41, "mean_absolute_difference_as_percent_of_the_mean_size": 23.0, "mean_absolute_difference_in_changes_between_members_as_percent_of_their_mean_size": 24.0}}}]}